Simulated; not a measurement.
{"material": "amorphous SiO₂/largely crystalline HfO₂ with an oxide layer of 75% Be and 25% Ge", "family": "dipole layers between amorphous silica and largely crystalline hafnia", "design": {"dopant": "Be", "codopant": "Ge", "share": 25}, "added_cations_1e14_per_cm2": {"Be": 5.44, "Ge": 1.81}, "method": "Learned potentials made this structure. NEP89 quenched the two films, and PET-MAD relaxed them, and then, with every mass set to 25 u, melted the middle of the stack at 5000 K, held it at 3200 K for 4.5 ps, cooled it to 1400 K in 9 ps and then to 100 K, and relaxed it. r²SCAN at 500 eV (PAW, Γ point, dipole correction) then relaxed it for up to 12 steps, towards 0.12 eV/Å. Atoms tagged 0 stayed where the potentials put them, and those tagged 2 moved as one body. The undoped stacks' and crystalline oxides' values were calculated beforehand in the DFT code, with the same PAW files. A threshold shift is the vacuum step of a blank, which is the same stack with a layer of HfO₂, less this stack's.", "check_against_measurements": "This method missed its check: for six elements, differences between mean shifts were 0.32 V off, where 0.25 was allowed and predicting no change gives 0.44. That supports a large change's direction, and not its size. The other quantities are unchecked. No measured shift was compared for Be. No measured shift was compared for Ge.", "limits": "There is no silicon channel, gate metal or fixed charge, and the layer was put at the interface by hand. The potentials have no explicit long-range electrostatics. PET-MAD's energies favour large dipoles more than r²SCAN's do, so it probably exaggerates differences between layers. The slab's free faces can set its gap. The melt's height is fixed by an assumed volume for each oxide, which the added thickness mostly repeats.", "note": "This is one small glass. Its step scatters from glass to glass by 0.6 to 1.2 V, depending on the layer, so only the mean of many is a prediction. A state's shares are as the DFT code divides it among the atoms, and another division would give other shares.", "zero_of_the_shifts": "The blank only adds HfO₂ to HfO₂, which should shift nothing, yet its vacuum step lies 0.26 ± 0.05 V from that of the stack with no layer, for an unknown cause. So the zero of these shifts is unsure by about that much, and those from the blank were mostly more negative than the measured ones.", "threshold_shift_of_all_cells_V": {"mean": 0.095, "standard_error": 0.079, "cells": 124, "mean_from_the_stack_with_no_layer": 0.355}, "r2SCAN": {"vacuum_step_hafnia_less_silica_eV": -1.078, "slab_gap_eV": 4.353, "highest_filled_state_shares": {"O": 0.94, "Si": 0.01, "Hf": 0.02, "Ge": 0.0, "Be": 0.03}, "lowest_empty_state_shares": {"O": 0.4, "Si": 0.0, "Hf": 0.57, "Ge": 0.02, "Be": 0.0}, "threshold_shift_V": -0.783, "largest_force_left_eV_per_angstrom": 0.205, "dopants": {"Be": {"effective_coordination_number": 3.26, "oxygen_bond_angstrom": 1.607, "share_of_its_oxygens_on_Si": 0.5, "share_of_its_oxygens_on_Hf": 0.62}, "Ge": {"effective_coordination_number": 4.43, "oxygen_bond_angstrom": 1.795, "share_of_its_oxygens_on_Si": 0.11, "share_of_its_oxygens_on_Hf": 0.78}}, "Si_O_Si_bridges": 43, "oxygens_on_one_Si": 10, "O_O_bonds": 0}, "structure_from_the_learned_potentials": {"cell_angstrom": [10.5, 10.5, 28.0], "elements": "O O O O Si O Si O O O O O Si O O Si Si Si O Si Si O O O Si O Si O O Si O O O Si O O O O O Si Si O O Si O O O O O Si Si O O O O O O Si Si O Si O O O Si Si O O Si O O Si O Hf Hf O O O O O O O O O O O O Hf O O Hf Hf O O O Hf Hf O O Hf O Hf Hf O Hf Hf Hf Hf O O Hf O Hf O O O O O O O O O O Hf O O O O Hf Hf Hf Hf O O O O Hf O Hf O O Hf O O O O O Ge O Be Be O Be Ge O Be Be O O Be O O", "tags": "010011110010000101000110111100010010000011101100100010111111000110101101212112222211122112221222111211121121112222121111211121222112122222212111111111111111111111", "positions_angstrom": [[7.958, 3.794, 7.685], [6.272, 8.59, 10.04], [5.118, 6.359, 5.385], [9.864, 5.05, 6.134], [2.882, 9.726, 9.582], [0.795, 2.82, 9.841], [2.782, 4.751, 10.921], [5.086, 9.365, 17.018], [9.252, 0.925, 7.836], [0.346, 1.408, 5.703], [4.183, 4.434, 11.683], [6.62, 9.999, 7.699], [1.799, 3.466, 8.647], [5.679, 4.941, 7.474], [5.818, 0.955, 5.526], [0.538, 7.933, 13.849], [1.825, 1.175, 6.381], [6.971, 7.415, 10.907], [1.164, 7.209, 6.592], [4.845, 2.131, 6.076], [5.746, 4.946, 5.841], [5.431, 1.843, 11.593], [6.63, 3.261, 9.762], [1.703, 10.051, 6.386], [0.904, 1.325, 10.505], [4.868, 6.406, 13.433], [5.348, 5.428, 12.281], [6.04, 4.131, 13.036], [5.318, 7.782, 7.714], [0.31, 5.913, 7.166], [3.46, 8.271, 6.04], [1.728, 4.356, 12.096], [8.858, 8.914, 8.865], [5.643, 9.071, 8.648], [2.681, 8.825, 10.923], [2.117, 8.838, 8.465], [7.311, 4.863, 5.376], [4.976, 3.59, 5.325], [1.847, 2.175, 7.669], [2.095, 8.552, 6.866], [9.465, 7.521, 9.425], [0.397, 9.493, 13.408], [7.605, 0.779, 10.026], [9.296, 1.217, 6.207], [1.459, 7.27, 12.682], [3.046, 3.921, 9.547], [4.357, 10.012, 8.966], [9.771, 6.56, 8.191], [8.244, 6.769, 10.138], [6.4, 3.652, 8.158], [5.002, 7.804, 6.114], [8.697, 2.614, 5.631], [0.252, 7.707, 10.396], [8.28, 0.032, 5.657], [10.139, 0.366, 10.185], [7.856, 2.332, 12.258], [4.914, 6.677, 16.883], [8.878, 0.084, 9.19], [8.27, 1.815, 13.884], [2.445, 0.875, 18.584], [6.719, 10.214, 6.062], [3.318, 1.574, 5.803], [5.481, 2.404, 7.587], [1.112, 1.287, 12.128], [0.668, 0.577, 13.521], [8.514, 4.124, 6.188], [2.241, 0.66, 9.872], [6.064, 8.851, 5.437], [6.838, 2.001, 10.843], [9.767, 1.25, 13.932], [1.253, 4.799, 7.898], [1.699, 7.544, 11.118], [6.334, 2.453, 20.852], [9.041, 9.679, 18.385], [7.799, 2.451, 22.244], [4.679, 1.176, 15.313], [10.204, 4.216, 19.086], [1.081, 5.953, 20.855], [1.082, 9.458, 20.851], [1.084, 2.456, 20.861], [9.057, 9.466, 20.654], [3.845, 7.707, 22.611], [7.981, 0.97, 17.794], [8.262, 3.352, 14.438], [2.537, 7.791, 18.82], [6.651, 4.199, 22.674], [3.808, 9.468, 20.655], [1.343, 0.785, 16.911], [5.107, 4.246, 18.91], [3.844, 4.205, 22.621], [5.221, 7.702, 21.145], [7.804, 5.95, 22.243], [1.16, 7.714, 15.279], [1.406, 7.706, 22.664], [9.06, 2.454, 20.662], [5.215, 0.704, 21.144], [3.604, 5.989, 18.527], [7.441, 9.119, 17.203], [5.042, 7.83, 19.067], [10.465, 0.706, 21.146], [4.899, 0.615, 19.136], [1.162, 7.929, 17.238], [3.671, 9.562, 18.551], [6.657, 7.701, 22.67], [1.541, 4.224, 16.651], [6.352, 0.468, 16.51], [7.804, 9.455, 22.24], [3.825, 2.434, 18.59], [0.209, 2.528, 17.059], [10.225, 0.735, 19.049], [2.554, 5.953, 22.24], [6.331, 9.453, 20.855], [2.552, 2.455, 22.249], [9.091, 4.205, 22.618], [9.995, 5.454, 16.681], [1.4, 0.703, 22.673], [0.717, 4.029, 14.661], [2.602, 4.148, 18.512], [2.082, 6.09, 17.147], [7.769, 3.934, 18.043], [9.091, 0.703, 22.619], [5.426, 3.952, 16.139], [7.331, 6.768, 18.19], [8.937, 5.72, 18.429], [6.648, 0.704, 22.67], [3.447, 2.637, 13.493], [3.842, 0.706, 22.617], [1.403, 4.207, 22.675], [10.469, 7.706, 21.142], [9.209, 2.501, 18.485], [5.368, 5.641, 15.228], [10.468, 4.203, 21.15], [10.052, 7.704, 18.684], [9.058, 5.956, 20.658], [9.096, 7.707, 22.611], [3.811, 5.951, 20.658], [2.553, 9.458, 22.239], [3.809, 2.458, 20.663], [5.216, 4.2, 21.149], [9.621, 7.102, 13.903], [6.332, 5.949, 20.859], [9.111, 5.189, 14.821], [10.396, 9.747, 16.939], [2.917, 2.522, 16.57], [7.34, 5.888, 15.32], [3.101, 4.858, 15.042], [8.428, 5.27, 12.83], [2.256, 4.015, 13.751], [1.798, 0.869, 14.714], [7.618, 3.955, 12.971], [4.663, 2.562, 16.09], [7.336, 0.878, 14.785], [8.475, 6.826, 12.856], [6.122, 7.909, 17.619], [5.561, 2.148, 17.438], [4.761, 2.912, 12.477], [3.35, 1.453, 14.571], [7.514, 7.858, 12.334], [2.403, 9.509, 16.93], [6.173, 3.719, 17.705], [5.93, 6.163, 10.995], [2.505, 6.272, 10.501]]}, "structure_after_r2SCAN": {"cell_angstrom": [10.5, 10.5, 28.0], "elements": "O O O O Si O Si O O O O O Si O O Si Si Si O Si Si O O O Si O Si O O Si O O O Si O O O O O Si Si O O Si O O O O O Si Si O O O O O O Si Si O Si O O O Si Si O O Si O O Si O Hf Hf O O O O O O O O O O O O Hf O O Hf Hf O O O Hf Hf O O Hf O Hf Hf O Hf Hf Hf Hf O O Hf O Hf O O O O O O O O O O Hf O O O O Hf Hf Hf Hf O O O O Hf O Hf O O Hf O O O O O Ge O Be Be O Be Ge O Be Be O O Be O O", "tags": "010011110010000101000110111100010010000011101100100010111111000110101101212112222211122112221222111211121121112222121111211121222112122222212111111111111111111111", "positions_angstrom": [[7.958, 3.794, 7.685], [6.304, 8.618, 10.031], [5.118, 6.359, 5.385], [9.864, 5.05, 6.134], [2.883, 9.745, 9.564], [0.792, 2.845, 9.82], [2.887, 4.779, 10.805], [5.185, 9.453, 16.697], [9.252, 0.925, 7.836], [0.346, 1.408, 5.703], [4.272, 4.336, 11.572], [6.62, 9.999, 7.699], [1.799, 3.466, 8.647], [5.679, 4.941, 7.474], [5.818, 0.955, 5.526], [0.655, 7.995, 13.687], [1.825, 1.175, 6.381], [6.962, 7.404, 10.873], [1.164, 7.209, 6.592], [4.845, 2.131, 6.076], [5.746, 4.946, 5.841], [5.404, 1.81, 11.536], [6.612, 3.283, 9.755], [1.703, 10.051, 6.386], [0.901, 1.346, 10.47], [4.73, 6.457, 13.182], [5.363, 5.457, 12.117], [6.249, 4.451, 13.015], [5.318, 7.782, 7.714], [0.31, 5.913, 7.166], [3.46, 8.271, 6.04], [1.78, 4.422, 11.921], [8.858, 8.914, 8.865], [5.643, 9.071, 8.648], [2.745, 8.86, 10.904], [2.117, 8.838, 8.465], [7.311, 4.863, 5.376], [4.976, 3.59, 5.325], [1.847, 2.175, 7.669], [2.095, 8.552, 6.866], [9.515, 7.539, 9.424], [0.514, 9.537, 13.203], [7.584, 0.784, 9.994], [9.296, 1.217, 6.207], [1.58, 7.239, 12.585], [3.104, 3.905, 9.458], [4.357, 10.012, 8.966], [9.771, 6.56, 8.191], [8.32, 6.818, 10.204], [6.4, 3.652, 8.158], [5.002, 7.804, 6.114], [8.697, 2.614, 5.631], [0.356, 7.696, 10.322], [8.28, 0.032, 5.657], [10.123, 0.393, 10.189], [7.841, 2.404, 12.148], [5.095, 6.799, 16.582], [8.869, 0.089, 9.189], [8.313, 1.887, 13.747], [2.64, 1.037, 18.419], [6.719, 10.214, 6.062], [3.318, 1.574, 5.803], [5.481, 2.404, 7.587], [1.185, 1.362, 12.064], [0.718, 0.621, 13.439], [8.514, 4.124, 6.188], [2.218, 0.672, 9.805], [6.064, 8.851, 5.437], [6.82, 2.012, 10.808], [9.77, 1.247, 13.743], [1.253, 4.799, 7.898], [1.814, 7.538, 11.036], [6.533, 2.624, 20.546], [9.147, 9.828, 18.125], [7.998, 2.621, 21.938], [4.794, 1.339, 15.152], [10.378, 4.381, 18.788], [1.28, 6.124, 20.549], [1.28, 9.628, 20.546], [1.283, 2.627, 20.556], [9.256, 9.637, 20.348], [4.044, 7.878, 22.305], [8.099, 1.106, 17.62], [8.342, 3.42, 14.298], [2.728, 7.962, 18.581], [6.85, 4.369, 22.368], [4.007, 9.638, 20.349], [1.345, 0.935, 16.861], [5.285, 4.447, 18.628], [4.042, 4.376, 22.315], [5.42, 7.872, 20.839], [8.002, 6.121, 21.937], [1.309, 7.826, 15.101], [1.605, 7.877, 22.358], [9.258, 2.625, 20.356], [5.414, 0.874, 20.838], [3.794, 6.153, 18.234], [7.555, 9.281, 16.961], [5.223, 7.975, 18.776], [10.664, 0.877, 20.84], [5.156, 0.748, 18.772], [1.312, 8.086, 17.036], [3.828, 9.714, 18.266], [6.855, 7.872, 22.364], [1.622, 4.404, 16.451], [6.419, 0.592, 16.363], [8.002, 9.626, 21.935], [3.987, 2.581, 18.28], [0.259, 2.714, 16.794], [10.452, 0.9, 18.691], [2.752, 6.124, 21.935], [6.53, 9.623, 20.549], [2.751, 2.625, 21.943], [9.29, 4.376, 22.312], [10.194, 5.641, 16.441], [1.598, 0.874, 22.367], [0.654, 4.046, 14.436], [2.792, 4.261, 18.198], [2.212, 6.251, 16.986], [7.922, 4.135, 17.742], [9.289, 0.873, 22.313], [5.524, 4.183, 15.841], [7.509, 6.946, 17.917], [9.114, 5.913, 18.166], [6.847, 0.874, 22.364], [3.37, 2.677, 13.404], [4.04, 0.877, 22.311], [1.602, 4.378, 22.37], [10.667, 7.877, 20.836], [9.308, 2.685, 18.207], [5.666, 5.831, 14.886], [10.666, 4.374, 20.844], [10.22, 7.856, 18.468], [9.257, 6.127, 20.352], [9.294, 7.878, 22.305], [4.01, 6.122, 20.352], [2.751, 9.629, 21.933], [4.007, 2.629, 20.357], [5.414, 4.37, 20.843], [9.741, 7.183, 13.713], [6.531, 6.12, 20.553], [9.329, 5.227, 14.6], [10.47, 9.845, 16.679], [2.958, 2.557, 16.281], [7.582, 6.068, 15.084], [2.954, 4.95, 14.897], [8.682, 5.277, 12.629], [2.209, 4.067, 13.593], [1.759, 0.947, 14.662], [7.749, 4.061, 12.836], [4.982, 2.745, 15.796], [7.389, 0.954, 14.643], [8.558, 6.832, 12.738], [6.268, 8.035, 17.313], [5.766, 2.405, 17.17], [4.474, 2.741, 12.266], [3.305, 1.677, 14.744], [7.405, 7.743, 12.361], [2.484, 9.706, 16.74], [6.33, 3.946, 17.438], [5.92, 6.151, 10.789], [2.688, 6.314, 10.388]]}, "run_times": ["melt and quench of 2 cells with the learned potential PET-MAD, 64 runs (162 atoms): 2,275 to 5,627 s each on 4 vCPUs (AMD EPYC, Intel Xeon).", "r²SCAN relaxation, 128 runs (162 atoms): 109 to 960 s each on 16 vCPUs (AMD EPYC, Intel Xeon).", "HSE06 single point, 4 runs (162 atoms): 334 to 816 s each on 16 vCPUs (AMD EPYC, Intel Xeon)."]}